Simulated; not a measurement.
{"formula": "Mg3Ag7Zn2", "space_group": "I4/mmm", "property": "plasma frequency and Fermi velocity", "method": {"name": "r²SCAN", "program": "The DFT code and BoltzTraP2 26.3.1", "known_error": "In our tests on 28 metals, its plasma frequencies missed the measured ones by 13% in the median and were mostly too high, most of all in the magnets Fe and FeSn, at 1.7 and 2.6 times the measured."}, "notes": ["BoltzTraP2 interpolated the bands from 12664 irreducible k-points. The sums over the Fermi surface are at 300 K, without spin–orbit coupling. The plasma frequency is Drude's, unscreened. All electrons are taken to have one mean free path λ, which isn't calculated. Correlations that make electrons heavier are left out."], "structure": {"cell": {"a": 4.196, "c": 23.091}, "sites": [["Mg", "2a", 0, 0, 0], ["Mg", "4e", 0, 0, 0.1686], ["Ag", "2b", 0, 0, 0.5], ["Ag", "4d", 0, 0.5, 0.25], ["Ag", "8g", 0, 0.5, 0.0873], ["Zn", "4e", 0, 0, 0.3318]], "relaxed_in": "r²SCAN", "starting_structure": "a calculated one from the Alexandria database"}, "values": {"plasma_frequency_eV": 7.97, "rms_fermi_velocity_1e5_m_per_s": 12.2, "resistivity_times_mean_free_path_1e-16_ohm_m2": 9.77, "lowest_plasma_frequency_eV": 7.86, "highest_plasma_frequency_eV": 8.02, "resistivity_times_mean_free_path_along_best_axis_1e-16_ohm_m2": 9.43, "resistivity_times_mean_free_path_along_worst_axis_1e-16_ohm_m2": 10.5}, "ground_state": {"method": "r²SCAN", "program": "dft", "energy_above_hull_meV_per_atom": 14, "magnetic_order": "none"}, "notes_on_the_results": {"notes": ["The plasma frequency is 8.02 eV in the ab plane and 7.86 along c, with a root mean square of 7.97. On their own k-mesh, these sums have 0.28 states per eV and atom at the Fermi level.", "The resistivity times λ is 9.43 × 10⁻¹⁶ Ω m² in the ab plane and 10.5 along c, with a harmonic mean of 9.77.", "The remaining notes are on the crystal's structure and ground state.", "The crystal's relaxation began in space group C2/m with 12 atoms in the primitive cell, and ended within 0.03 Å of the higher symmetry of space group I4/mmm."]}, "run_times": {"this_property": ["r²SCAN single point with band energies, 37 runs (12 atoms, 300 k-points): from 14 s (bands at 413 k-points) to 37 s (bands at 728 k-points) on 16 vCPUs (AMD EPYC), summing to 18 min.", "BoltzTraP2, band interpolation and Boltzmann transport, 4 runs (12 atoms, 8 bands): from 14 s (296 irreducible k-points) to 42 s (2,032 irreducible k-points) on 4 vCPUs (AMD EPYC), summing to 94 s.", "BoltzTraP2, band interpolation and Boltzmann transport, 2 runs (12 atoms, 8 bands): 86 s (5,825 irreducible k-points) and 8.3 min (12,664 irreducible k-points) on 32 vCPUs.", "Together these used 10 vCPU-hours."]}}